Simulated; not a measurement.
{"formula": "Ti6Ge2As", "space_group": "P-62m", "property": "relaxed structure and formation energy", "method": {"name": "r²SCAN", "program": "dft", "known_error": "On alloys and other crystals with few anions or none in our tests, it missed measured formation enthalpies by 0.05 eV per atom and volumes by 1.5% on average. Its competing phases and elements may have used any of our builds. Put on one zero, their energies agreed within 0.13 meV per atom in nine of ten, but about one magnetic run in fifty ended in another state."}, "notes": ["A learned potential took the relaxation's first steps, and DFT finished it. No distortion of lower symmetry was looked for, except any that an order of spins or orbitals brings, so the crystal may be unstable against one.", "The hull is built from a list of measured and predicted phases of these elements, in the same method. Most of those were relaxed by a learned potential and then loosely by DFT, which in a few left the potential's cell as it was.", "In our tests the cohesive energies of 22 transition metals missed by 0.4 eV per atom on average, and a compound carries its elements' errors in proportion.", "The states at the Fermi level are averaged over about 0.1 eV.", "A label such as Ti1 counts that element's sites, in the structure's order.", "The formation energy is relative to ω-Ti (lower in r²SCAN than its usual form), diamond Ge and black As (not its usual form).", "Our list of phases has no other structure of this formula, so none was compared."], "values": {"formation_energy_eV_per_atom": -0.775, "energy_above_hull_meV_per_atom": 0, "cohesive_energy_eV_per_atom": 5.08, "band_gap_eV": 0.0, "states_at_fermi_level_per_eV_per_atom": 0.36, "unenhanced_sommerfeld_coefficient_mJ_per_K2_per_mol_of_atoms": 0.84, "density_g_per_cm3": 5.8, "volume_Å3_per_atom": 16.13, "magnetic_order": "none", "dimensions_of_bonding": 3, "is_polar": false, "nearest_neighbours_Å": {"Ti–As": 2.51, "Ti–Ge": 2.59}, "neighbours": {"Ti1": "2 As at 2.51 Å, 2 Ge at 2.59 Å and 8 Ti (2 at 2.93, 4 at 3.01 and 2 at 3.07 Å)", "Ti2": "4 Ge at 2.74 Å, 1 As at 2.77 Å and 6 Ti (2 at 2.93 and 4 at 3.01 Å)", "Ge": "9 Ti (3 at 2.59 and 6 at 2.74 Å)", "As": "9 Ti (6 at 2.51 and 3 at 2.77 Å)"}, "shortest_distances_of_other_pairs_Å": {"Ge–Ge": 3.55}, "lowest_mixture_of_other_formulas": [{"formula": "Ti5Ge3", "space_group": "P6_3/mcm", "share_of_atoms": 0.593, "formation_energy_eV_per_atom": -0.75, "structure_is_from": "the Materials Project"}, {"formula": "Ti3As", "space_group": "P4_2/n", "share_of_atoms": 0.296, "formation_energy_eV_per_atom": -0.739, "structure_is_from": "the Materials Project"}, {"formula": "Ti2As", "space_group": "Pnma", "share_of_atoms": 0.111, "formation_energy_eV_per_atom": -0.938, "structure_is_from": "OQMD"}], "energy_above_that_mixture_meV_per_atom": -7}, "structure": {"cell": {"a": 6.875, "c": 3.546}, "sites": [["Ti", "3f", 0.2575, 0, 0], ["Ti", "3g", 0.5972, 0, 0.5], ["Ge", "2c", "1/3", "2/3", 0], ["As", "1b", 0, 0, 0.5]], "relaxed_in": "r²SCAN", "before_relaxation": {"source": "a guess, made by putting other elements into a known structure and scaling its cell", "space_group": "P-62m", "cell": {"a": 6.976, "c": 3.444}, "sites": [["Ti", "3f", 0.2471, 0, 0], ["Ti", "3g", 0.6202, 0, 0.5], ["Ge", "2c", "1/3", "2/3", 0], ["As", "1b", 0, 0, 0.5]]}}, "notes_on_the_results": {"notes": ["No lower state came from starting with parallel or opposed spins."]}, "run_times": {"relaxation_and_ground_state": ["The learned potential PET-MAD, first guess at the structure, which DFT may not use (9 atoms): 17 s on 4 vCPUs (AMD EPYC).", "r²SCAN single point, 9 runs: from 8 s (9 atoms, 250 k-points, light settings) to 34 s (18 atoms, 5×5×5 k-mesh, spin-polarised, light settings) on 4 vCPUs, summing to 2.9 min.", "r²SCAN single point, 3 runs (18 atoms, 180 k-points, spin-polarised, light settings): 27 to 34 s each on 16 vCPUs (AMD EPYC), summing to 91 s.", "r²SCAN relaxation (9 atoms, 297 k-points, 7 steps): 30 s on 4 vCPUs (AMD EPYC).", "r²SCAN single point with band energies (9 atoms, 396 k-points, bands at 158 k-points): 11 s on 16 vCPUs (AMD EPYC).", "Together these used 42 vCPU-minutes."]}}